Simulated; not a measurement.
{"formula": "Rb3Ca2CuCl9", "space_group": "C2/m", "property": "effective masses", "method": {"name": "r²SCAN+rVV10 without spin–orbit coupling or phonons, as the bare bands' conductivity masses, averaged over each edge's carriers at 300 K", "program": "The DFT code and BoltzTraP2 26.3.1"}, "notes": ["A carrier's mass is the harmonic mean over directions.", "The distance to the next band is the least at one k-point, among the states within 0.1 eV of the edge.", "A density-of-states mass is that of one band with both spins which would hold as many carriers.", "The moments are held in their order, which a real crystal may have lost at 300 K. Another order, even of nearly the same energy, can halve or double a heavy mass.", "Values are capped at 50 mₑ. A heavier mass is only rough, and the interpolation's noise can make it far too light.", "Coordinates of k are in the reciprocal axes of the conventional cell.", "The remaining notes are on the crystal's structure and ground state.", "Without a U, the gap in r²SCAN+rVV10 of a compound with moments on an open d shell can be several times too narrow.", "r²SCAN+rVV10 can choose the wrong magnetic order, or give one to a crystal that really has none."], "caution": "Some of these results are doubtful; see the notes after them.", "structure": {"cell": {"a": 12.581, "b": 7.325, "c": 8.935, "beta": 92.81}, "sites": [["Rb", "2a", 0, 0, 0], ["Rb", "4i", 0.3436, 0, 0.3227], ["Ca", "4i", 0.3272, 0, 0.8152], ["Cu", "2c", 0, 0, 0.5], ["Cl", "2b", 0, 0.5, 0], ["Cl", "4e", 0.25, 0.25, 0], ["Cl", "4i", 0.1266, 0, 0.6869], ["Cl", "8j", 0.1018, 0.2416, 0.3633]], "relaxed_in": "r²SCAN+rVV10", "starting_structure": "a calculated one from the Alexandria database"}, "values": {"electron_mass_mₑ": 7.2, "electron_masses_by_direction_mₑ": {"at 26° from [101]": 5.7, "along b": 6.0, "at 6° from [10−1]": 13}, "electron_density_of_states_mass_mₑ": 2.8, "effective_density_of_conduction_states_at_300_K_per_cm3": 1.2e+20, "conduction_bottom_at": "zone-boundary point k = (1, 0, −0.5)", "distance_to_the_next_conduction_band_of_its_spin_eV": 4.36, "distance_to_the_conduction_bottom_of_the_other_spin_eV": 4.4, "hole_mass_mₑ": 7.3, "hole_masses_by_direction_mₑ": {"along b": 2.7, "at 14° from [10−1]": 26, "at 5° from [101]": "over 50"}, "hole_density_of_states_mass_mₑ": 4.9, "effective_density_of_valence_states_at_300_K_per_cm3": 2.8e+20, "valence_top_at": "zone-boundary point k = (0, 0, 0.5)", "distance_to_the_next_valence_band_of_its_spin_eV": 0.7, "distance_to_the_valence_top_of_the_other_spin_eV": 0.39}, "ground_state": {"method": "r²SCAN+rVV10", "program": "dft", "energy_above_hull_meV_per_atom": 39, "magnetic_order": "ferromagnetic", "kind_of_order_is_decided_in_this_method": false}, "notes_on_the_results": {"notes": ["Holes, whose edge lies at the zone-boundary point k = (0, 0, 0.5): 2.69 mₑ along b, 26.0 at 14° from [10−1] and 290 at 5° from [101], with a harmonic mean of 7.26. Their density-of-states mass, that of one band with both spins which would hold as many carriers as all their valleys do, is 4.94 mₑ. At the edge's own wavevector, the next band of its spin lies 0.72 eV lower. Among the states within 0.1 eV of the edge, that vertical distance falls to about 0.70 eV. The other spin's edge lies about 0.39 eV lower.", "The gap of these bands, 0.67 eV, is well under HSE06's, 2.63, but HSE06 can overstate the gaps of such compounds, so either may be the nearer.", "The remaining notes are on the crystal's structure and ground state.", "The crystal's relaxation moved far from the starting structure.", "The crystal's relaxation began in space group P-3m1 with 15 atoms in the primitive cell, and didn't keep that symmetry.", "The magnetic order is undecided, since the lowest states are too close to rank with confidence. The spins lie 7.3 Å or more apart and hardly couple, so they would be paramagnetic at all but the lowest temperatures."], "on_the_method": {"known_error": "We have no test on magnets or on bands as narrow as its electrons' and holes', whose masses depend strongly on the functional, and whose real carriers often hop as small polarons."}}, "run_times": {"this_property": ["r²SCAN+rVV10 single point with band energies, 4 runs (15 atoms, 90 k-points, spin-polarised): from 39 s (bands at 46 k-points) to 2.0 min (bands at 320 k-points) on 16 vCPUs, summing to 4.5 min.", "BoltzTraP2, band interpolation and Boltzmann transport (15 atoms, 3 bands, 184 irreducible k-points): 2 s on 4 vCPUs (AMD EPYC).", "Together these used 71 vCPU-minutes."]}}